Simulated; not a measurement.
{"step": "TiCpNCl2* → TiCpCl2* + N*", "abbreviations": {"Cp": "cyclopentadienyl, C5H5"}, "face": "TiN(100)", "about": "Part of a network of reactions for the thermal atomic layer deposition of TiN on itself. The slab was cut from the crystal at rev-vdW-DF2's lattice (a = 4.230 Å), and is 6.4 Å thick, with its lowest 50% of atoms held and N and Ti outermost. In rev-vdW-DF2 it had the lowest surface energy of 6 endings with the film's own formula, of 6 low-index faces that aren't polar, each in its smallest cell. In rev-vdW-DF2's tests of this slab with Cl, CO and an adatom, a finer k-mesh than the energies' moved an energy of adsorption by up to 0.03 eV (1.4%), a wider cell (where the site was the same) by 0.010 eV (0.5%), and more held layers by 0.12 eV (6.2%), where the percentages are of those energies' mean size. Its low work function can bring the program's warning of density in the vacuum, but 7.5 Å more vacuum moved the energies of NH₃, NH₂ and Br by under 0.001 eV (0.1% of their binding). Vibrations are taken on a rigid slab, so by the reduced mass the stretch of a bond to one of its N, other than H's, can be a quarter or more too low.", "method": "Plane-wave PAW DFT in our DFT code. rev-vdW-DF2 made the structures and vibrations, from starts that learned potentials proposed, and r²SCAN+rVV10, optB88-vdW and RPBE are single points on those structures. optB88-vdW is close kin to rev-vdW-DF2, so their agreement shows little, and RPBE has no dispersion, so it binds large fragments too weakly. A star marks what is adsorbed. Each fragment is alone in its cell on a clean face, where a film that grows is crowded and rough. Energies are electronic, with no zero-point energy unless they say so. The slab is Ti48N48, with its lowest 48 atoms held, in a cell of 1.07 nm² by 25 Å, with a dipole correction. Its k-mesh is 2×2 shifted for structures and 3×3 for energies, which are extrapolated from a Gaussian smearing of 0.2 eV. Each energy had a search for lower electronic states. rev-vdW-DF2's also tested for a magnet, and the other methods have spin only where it found one. Wavenumbers are with the slab held still, so by the reduced mass the stretch of a bond to one of its atoms is too low, by up to about half where that atom is much the lighter. Reactants and products are each at their lowest found, and apart, from runs that aren't among those timed here. Atoms count as bonded within 1.22 times the sum of their covalent radii plus 0.1 Å, and hollows of different stacking aren't told apart.", "search": "The learned potential PET-MAD began 18 scans and 40 guesses with the bonds half made, and refined the lowest, which it also tried at 24 other places. Another learned potential climbed from 32 copies of the lowest tops. DFT tried 2 of the lowest paths, and a lower one may exist. Moves between sites and conformers are taken to be faster than the step. One calculator jumped between all these structures, which is the likely cause of any warning on its trajectory's energy.", "known_errors": ["Against 15 barriers of small molecules on Ru, Rh, Ir and NiAl, derived from measurements (three are those of functionals that match molecular beams, one of them RPBE), the mean absolute error was 0.41 eV (46% of the mean size) in rev-vdW-DF2, 0.50 (55%) in r²SCAN+rVV10, 0.35 (39%) in optB88-vdW and 0.16 (18%) in RPBE. On average rev-vdW-DF2 put the 7 from the gas 0.56 eV (77%) too low, the 5 splittings on the surface 0.29 eV (31%) too low and the 3 recombinations 0.28 eV (22%) too high. In rev-vdW-DF2, 29 differences between them of over 0.2 eV (0.87 on average) were 58% off, and 86% had the right sign. So rev-vdW-DF2 missed our pass mark (0.2 eV and 25%, with differences under 50% off and 85% right in sign). RPBE met it. Trends between faces are barely tested. No measured case had a halogen, a precursor or a large ligand, or was on Mo or a silicide.", "In all 26 whole reactions that were checked against tabulated enthalpies (of metal halides, carbonyls and RuO₄), all four methods put the way from the gaseous precursor to the film too far uphill, by a mean 1.6 to 1.9 eV a molecule (47% to 57% of the mean size). Their spread doesn't show this error, and how it's shared among the steps is unknown.", "A random 162 steps were searched again on PET-MAD alone, about three times as hard and from another seed. In rev-vdW-DF2 its top was over 0.1 eV lower (about 14% of a typical barrier) in 24, and that much higher in 11. Only 10 of the lower ones were converged saddles that lead to the products, and those were at most 0.5 eV lower.", "As a test of the program alone, VASP made r²SCAN+rVV10 single points on the same structures for 1099 steps of smaller fragments without spin. Its barriers differed from our DFT code's by a mean 0.004 eV (0.6% of their mean size), and by at most 0.03."], "outcome": "The top is a saddle that was converged on DFT's forces, with a negative curvature along its mode. DFT relaxations from its two sides gave the structures before and after it. Those could stop at 0.05 eV/Å, so either may be a shelf and no true minimum. It's the highest point of a path of several stages, not all of which DFT followed. The reactants are still whole on both sides of this saddle, so it only changes how they're bound. A further search went on from there towards the products, and its top lies 0.33 eV lower in rev-vdW-DF2.", "top_above_the_reactants_eV": {"rev-vdW-DF2": 1.89, "r²SCAN+rVV10": 2.18, "optB88-vdW": 2.04, "RPBE": 2.59, "range": "0.70 eV, 32% of their mean size (0.29 eV without RPBE)"}, "reaction_energy_eV": {"rev-vdW-DF2": 1.45, "r²SCAN+rVV10": 1.67, "optB88-vdW": 1.63, "RPBE": 2.24, "range": "0.79 eV, 45% of their mean size (0.22 eV without RPBE)", "signs": "agree"}, "rates": {"about": "By transition-state theory, at kT/h over the highest in free energy of the top and the two sides, with no tunnelling, diffusion or count of equivalent paths. Where two fragments meet, a constant is per site, and is to be multiplied by both coverages. The adsorbate's atoms vibrate harmonically on a rigid slab, with imaginary modes and those under 50 cm⁻¹ raised to that, which understates the entropy of what is loosely bound.", "°C": [200, 300, 400], "forward": {"rev-vdW-DF2_zero_point_change_to_the_top_eV": 0.0, "rev-vdW-DF2_prefactor_over_the_top_at_300_°C_per_s": "2.9e+11", "log10_rate_constant_per_s": {"rev-vdW-DF2": [-8.7, -5.2, -2.7], "r²SCAN+rVV10": [-11.8, -7.8, -4.9], "optB88-vdW": [-10.3, -6.5, -3.9], "RPBE": [-16.2, -11.4, -8.0], "range": [7.5, 6.2, 5.3], "range_without_RPBE": [3.1, 2.6, 2.2]}}, "backward": {"rev-vdW-DF2_zero_point_change_to_the_top_eV": 0.01, "rev-vdW-DF2_prefactor_over_the_top_at_300_°C_per_s": "4.1e+12", "log10_rate_constant_per_s": {"rev-vdW-DF2": [7.8, 8.6, 9.2], "r²SCAN+rVV10": [7.0, 8.0, 8.7], "optB88-vdW": [8.1, 8.9, 9.4], "RPBE": [8.7, 9.4, 9.9], "range": [1.7, 1.4, 1.2], "range_without_RPBE": [1.1, 0.9, 0.7]}}}, "in_rev-vdW-DF2": {"apart": {"TiCpNCl2*": "Ti to 1 Ti; Cl to 1 Ti (×2); N to 1 Ti", "TiCpCl2*": "Ti to 1 N and 4 Ti; Cl to 1 Ti (×2)", "N*": "N to 1 N and 2 Ti"}, "along_the_path": {"before": {"eV_against_the_top_on_the_structures_mesh": -0.11, "parting_Ti1–N14_Å": 2.02, "bonded": "Ti to 1 Ti; Cl to 1 Ti (×2); N to 1 N and 2 Ti"}, "top": {"eV_against_the_top_on_the_structures_mesh": 0.0, "parting_Ti1–N14_Å": 2.08, "bonded": "Ti to 1 N and 2 Ti; Cl to 1 Ti (×2); N to 1 N and 2 Ti"}, "after": {"eV_against_the_top_on_the_structures_mesh": -0.41, "parting_Ti1–N14_Å": 2.19, "bonded": "Ti to 1 N and 2 Ti; Cl to 1 Ti (×2); N to 1 N and 2 Ti"}}, "at_the_top": {"bonds_to_the_slab_Å": {"Ti1–N(s)": [2.6], "Ti1–Ti(s)": [2.75, 3.22], "Cl12–Ti(s)": [2.57], "Cl13–Ti(s)": [2.77], "N14–N(s)": [1.4], "N14–Ti(s)": [2.11, 2.18]}, "own_bonds_Å": {"Ti1–C2": 2.39, "Ti1–C4": 2.4, "C2–C4": 1.42, "Ti1–C6": 2.38, "C4–C6": 1.41, "Ti1–C8": 2.36, "C6–C8": 1.42, "Ti1–C10": 2.36, "C2–C10": 1.42, "C8–C10": 1.42, "Ti1–Cl12": 2.36, "Ti1–Cl13": 2.53, "Ti1–N14": 2.08}, "bader_charge_e": -1.0, "bader_charges_e": {"Ti1": 1.61, "C2": -0.12, "C4": -0.13, "C6": -0.14, "C8": -0.12, "C10": -0.14, "Cl12": -0.67, "Cl13": -0.7, "N14": -0.86}, "work_function_eV": {"clean": 3.17, "with_it": 3.73}, "d_band_centre_of_the_bonded_atoms_when_clean_eV": 0.79, "largest_move_of_a_slab_atom_Å": 0.18, "wavenumbers_cm-1": "33i 57 61 68 110 125 141 162 182 210 221 263 306 325 372 441 461 591 594 694 773 798 807 829 831 876 894 1007 1017 1058 1059 1130 1253 1361 1368 1424 1437 3128 3139 3145 3159 3165", "structure_Å": "Ti1 0.00 0.00 2.34; C2 -0.40 0.95 4.49; H3 0.39 1.52 4.96; C4 -1.39 1.48 3.62; H5 -1.48 2.52 3.30; C6 -2.20 0.40 3.17; H7 -3.04 0.46 2.49; C8 -1.70 -0.79 3.77; H9 -2.08 -1.79 3.60; C10 -0.59 -0.45 4.58; H11 0.02 -1.14 5.15; Cl12 1.69 -1.65 2.50; Cl13 1.57 1.98 2.44; N14 -1.13 -1.30 1.18; Ti(s) -1.16 0.36 -0.13; Ti(s) 1.59 -1.42 -0.06; N(s) 0.97 0.60 0.01; Ti(s) 0.64 2.75 -0.05; Ti(s) -2.73 -2.16 -0.04; N(s) -0.55 -1.83 0.02"}}, "run_times": ["a search for a fragment's poses with the learned potential PET-MAD (110 atoms): 793 s on 16 vCPUs (Intel Xeon).", "a search for a step's saddles with the learned potential PET-MAD, 2 runs (110 atoms): 836 to 2,409 s each on 16 vCPUs (AMD EPYC).", "rev-vdW-DF2 search for a saddle and its ends in our DFT code, with the learned potential PET-MAD choosing the steps, 3 runs (110 atoms): 1,134 to 1,747 s each on 16 vCPUs (AMD EPYC, Intel Xeon).", "rev-vdW-DF2 relaxation of a slab in our DFT code (96 atoms): 72 s on 16 vCPUs (Intel Xeon).", "rev-vdW-DF2 single point on a slab in our DFT code, with a search for lower electronic states, 2 runs (96 atoms): 53 to 339 s each on 16 vCPUs (AMD EPYC, Intel Xeon).", "r²SCAN+rVV10 single point on a slab in our DFT code, with a search for lower electronic states, 2 runs (96 to 110 atoms): 141 to 219 s each on 16 vCPUs (AMD EPYC).", "optB88-vdW single point on a slab in our DFT code, with a search for lower electronic states, 2 runs (96 to 110 atoms): 53 to 69 s each on 16 vCPUs (AMD EPYC).", "RPBE single point on a slab in our DFT code, with a search for lower electronic states, 2 runs (96 to 110 atoms): 104 to 125 s each on 16 vCPUs (Intel Xeon).", "searches for saddles and their ends with a learned potential, and not DFT (110 atoms): 23 s on one shared H100.", "rev-vdW-DF2 single point on a slab in our DFT code, with a search for lower electronic states (110 atoms): 536 s on 32 vCPUs (Intel Xeon).", "rev-vdW-DF2 force constants of an adsorbate by finite differences in our DFT code, 3 runs (110 atoms): 921 to 1,123 s each on 16 vCPUs (AMD EPYC, Intel Xeon)."]}